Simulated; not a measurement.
{"formula": "NaI", "space_group": "Fm-3m", "property": "the electronic and static permittivities, Born charges and optical vibrations at Γ", "method": {"name": "the dielectric response, starting from the crystal as relaxed in HSEsol", "program": "our DFT code", "run_in": "HSEsol", "as_run": ["Our DFT code calculated the response to a field and the vibrations at Γ by perturbation theory in HSEsol, for the relaxed crystal."], "by_quantity": ["birefringence: HSEsol, of the electrons alone, at long wavelengths; in size", "refractive index: HSEsol, of the electrons alone, at long wavelengths"], "in_general": "Perturbation theory gives the electronic permittivity and, except in most magnets, the Born charges. Where it can't take the ground state's functional, another stands in. Harmonic vibrations give the ions' part. Against measurements, r²SCAN's electronic permittivity was typically 5% off (HSE06's 2%), at worst 31% high or 66% low, and the top frequency 3%. Across 120 crystals, r²SCAN's static permittivity was typically 4% off below 20, and 21% above. Our DFT code gives the electrons' response and force constants. A repeat uses VASP. Our own scripts take slopes where runs give only forces or Berry phases, impose symmetry and sum rules, find the modes, and apply Gonze and Lee's formulas."}, "notes": ["Our DFT code calculated the response to a field and the vibrations at Γ by perturbation theory in HSEsol, for the relaxed crystal."], "structure": {"cell": {"a": 6.403}, "sites": [["Na", "4a", 0, 0, 0], ["I", "4b", 0.5, 0.5, 0.5]], "relaxed_in": "HSEsol", "starting_structure": "a measured one from the Crystallography Open Database"}, "values": {"electronic_permittivity": 3.24, "static_permittivity": 7.1, "refractive_index": 1.8, "birefringence": 0, "lowest_optical_vibration_at_Γ_in_cm⁻¹": 117, "highest_vibration_at_Γ_without_the_longitudinal_shift_in_cm⁻¹": 117, "highest_vibration_at_Γ_with_the_longitudinal_shift_in_cm⁻¹": 174}, "notes_on_the_results": {"notes": ["Electronic permittivity ε∞, with the ions held: 3.24. Well below the gap and above the vibrations, the mean gives a refractive index of 1.800.", "Born charges in e, as means over directions: Na +1.18, I −1.18.", "Static permittivity, with the ions free and the cell held: 7.13. The ions' part comes from the vibration at 117 cm⁻¹, whose kinetic energy is 85% Na and 15% I.", "Optical vibrations at Γ, without the longitudinal shift, in cm⁻¹: 117* (×3). Those marked * are infrared-active. With the field that a long polar wave brings, the highest frequency in any direction is 174 cm⁻¹."]}, "run_times": {"this_calculation": ["Our DFT code, HSEsol DFPT Γ-point phonons with their ground state (2 atoms, 5×5×5 k-mesh): 26 s on 16 vCPUs (AMD EPYC).", "Our DFT code, HSEsol single point (2 atoms, 4×4×4 k-mesh): 2 s on 16 vCPUs (AMD EPYC).", "Our DFT code, HSEsol DFPT permittivity and Born charges with their ground state (2 atoms, 4×4×4 k-mesh, 4×4×4 k-mesh for the field's response in a reduced basis, 3×3×3 k-mesh for the exact exchange in that response): 24 s on 16 vCPUs (Intel Xeon).", "Together these used 14 vCPU-minutes."]}}